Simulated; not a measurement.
{"formula": "TiNb7", "space_group": "I4/mmm", "property": "relaxed structure and formation energy", "method": {"name": "r²SCAN", "program": "dft", "known_error": "On alloys and other crystals with few anions or none in our tests, it missed measured formation enthalpies by 0.05 eV per atom and volumes by 1.5% on average. Its competing phases and elements may have used one too. Put on one zero, their energies agreed within 0.13 meV per atom in nine of ten, but about one magnetic run in fifty ended in another state."}, "notes": ["A learned potential took the relaxation's first steps, and DFT finished it. No distortion of lower symmetry was looked for, except any that an order of spins or orbitals brings, so the crystal may be unstable against one.", "The hull is built from a list of measured and predicted phases of these elements, in the same method. Most of those were relaxed by a learned potential and then loosely by DFT, which in a few left the potential's cell as it was.", "In our tests the cohesive energies of 22 transition metals missed by 0.4 eV per atom on average, and a compound carries its elements' errors in proportion.", "The states at the Fermi level are averaged over about 0.1 eV.", "A label such as Nb1 counts that element's sites, in the structure's order.", "The formation energy is relative to ω-Ti (lower in r²SCAN than its usual form) and bcc Nb.", "Our list of phases has no other structure of this formula, so none was compared."], "values": {"formation_energy_eV_per_atom": 0.021, "energy_above_hull_meV_per_atom": 21, "cohesive_energy_eV_per_atom": 6.19, "band_gap_eV": 0.0, "states_at_fermi_level_per_eV_per_atom": 1.59, "unenhanced_sommerfeld_coefficient_mJ_per_K2_per_mol_of_atoms": 3.75, "density_g_per_cm3": 8.09, "volume_Å3_per_atom": 17.9, "magnetic_order": "none", "dimensions_of_bonding": 3, "is_polar": false, "nearest_neighbours_Å": {"Nb–Nb": 2.83, "Ti–Nb": 2.86}, "neighbours": {"Ti": "14 Nb (8 at 2.86, 2 at 3.25 and 4 at 3.30 Å)", "Nb1": "10 Nb (8 at 2.86 and 2 at 3.32 Å) and 4 Ti at 3.30 Å", "Nb2": "13 Nb (8 at 2.83 to 2.87 and 5 at 3.30 to 3.32 Å) and 1 Ti at 3.25 Å", "Nb3": "12 Nb (6 at 2.83 to 2.87 and 6 at 3.26 to 3.31 Å) and 2 Ti at 2.86 Å"}, "lowest_mixture_of_other_formulas": [{"formula": "Nb", "share_of_atoms": 0.875}, {"formula": "Ti", "share_of_atoms": 0.125}], "energy_above_that_mixture_meV_per_atom": 21}, "measured": ["Measured on Nb0.875Ti0.125 (alloy, Im-3m): Sommerfeld coefficient 8.9 mJ/(K²·mol of atoms).", "Measured on Nb0.875Ti0.125 (alloy, Im-3m): band gap 0 eV (a metal, no gap)."], "structure": {"cell": {"a": 4.671, "c": 13.131}, "sites": [["Ti", "2a", 0, 0, 0], ["Nb", "2b", 0, 0, 0.5], ["Nb", "4e", 0, 0, 0.2472], ["Nb", "8g", 0, 0.5, 0.1259]], "relaxed_in": "r²SCAN", "before_relaxation": {"source": "a calculated one from the Alexandria database", "space_group": "I4/mmm", "cell": {"a": 4.674, "c": 13.221}, "sites": [["Ti", "2a", 0, 0, 0], ["Nb", "2b", 0, 0, 0.5], ["Nb", "4e", 0, 0, 0.2477], ["Nb", "8g", 0, 0.5, 0.1256]]}}, "notes_on_the_results": {"notes": ["The relaxed crystal is itself among the listed phases, one from Alexandria.", "No lower state came from starting with parallel or opposed spins. The first, coarse run had moments, which died in the relaxation."]}, "run_times": {"relaxation_and_ground_state": ["The learned potential PET-MAD, first guess at the structure, which DFT may not use (8 atoms): 13 s on 4 vCPUs (AMD EPYC).", "r²SCAN single point, 17 runs: from 6 s (8 atoms, 243 k-points, light settings) to 31 s (16 atoms, 128 k-points, spin-polarised, light settings) on 4 vCPUs (AMD EPYC), summing to 3.9 min.", "r²SCAN single point, 4 runs (16 atoms, spin-polarised): from 12 s (128 k-points, light settings) to 51 s (144 k-points, light settings) on 16 vCPUs (AMD EPYC), summing to 2.3 min.", "r²SCAN relaxation, 2 runs (8 atoms, 256 k-points, spin-polarised, 6 steps): 14 to 15 s each on 16 vCPUs (AMD EPYC).", "r²SCAN single point with band energies (8 atoms, 288 k-points, bands at 153 k-points): 13 s on 4 vCPUs (AMD EPYC).", "Together these used 62 vCPU-minutes."]}}